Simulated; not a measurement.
{"material": "amorphous Hf₅₄Si₂₄Ti₁₁Zr₁₁ oxide", "nominal_atomic_percent": {"Hf": 18.0, "O": 66.67, "Si": 8.0, "Ti": 3.67, "Zr": 3.67}, "how_its_cells_were_made": "The learned potential PET-MAD-S 1.6 cooled 6 melts of about 100 atoms (starting temperature 4200 to 4500 K) at 92 to 98 K/ps, with its pressure corrected to DFT's, to 45% of their starting temperature, and then to 300 K in a few ps. VASP, in r²SCAN+rVV10 without spin, then relaxed each glass's atoms and volume at 0 K. Springs kept the hot anions from pairing. So fast a quench leaves more disorder than a real glass has, and the composition may really crystallise or unmix.", "cell": "Number 6 of 6. One cell's values scatter about the glass's.", "atoms_in_the_cell": {"Hf": 18, "O": 66, "Si": 8, "Ti": 4, "Zr": 3}, "structure": {"method": "A learned potential's quench, last relaxed in r²SCAN+rVV10 by our DFT code.", "cubic_cell_side_angstrom": 10.718, "positions_angstrom": {"Hf": [[7.69, 8.64, 3.98], [9.6, 7.67, 6.37], [0.89, 3.36, 4.9], [0.38, 3.72, 7.96], [3.18, 2.36, 6.92], [8.28, 2.51, 6.16], [0.33, 0.36, 7.63], [2.1, 1.31, 10.11], [3.59, 9.79, 7.61], [8.9, 9.02, 9.27], [6.42, 7.6, 7.73], [4.98, 1.28, 1.61], [5.16, 9.28, 10.28], [7.6, 4.49, 10.07], [2.26, 6.36, 6.88], [1.72, 8.51, 9.86], [10.14, 8.59, 1.63], [5.74, 10.56, 5.43]], "O": [[4.84, 3.36, 5.68], [3.78, 5.31, 8.05], [10.46, 7.79, 10.26], [2.16, 3.17, 9.07], [10.07, 9.22, 7.59], [6.83, 1.79, 2.05], [9.18, 9.93, 0.37], [0.56, 1.56, 0.8], [6.95, 8.97, 6.25], [3.59, 1.98, 0.4], [4.76, 3.47, 2.87], [2.51, 6.73, 10.38], [10.65, 10.15, 2.85], [7.4, 4.37, 6.01], [8.21, 2.49, 4.22], [4.81, 6.12, 2.38], [2.47, 6.31, 2.14], [10.54, 1.96, 8.93], [2.42, 0.75, 8.12], [4.95, 1.19, 3.88], [8.32, 8.25, 2.25], [2.79, 2.6, 4.64], [4.8, 2.66, 8.25], [5.89, 6.26, 6.12], [6.8, 1.15, 6.54], [2.81, 8.9, 3.5], [3.26, 6.58, 5.22], [9.6, 0.85, 6.15], [1.13, 2.09, 6.67], [8.39, 0.27, 8.88], [1.14, 10.24, 5.86], [4.2, 10.13, 1.61], [6.49, 4.44, 1.04], [9.56, 8.99, 4.85], [3.95, 4.95, 0.27], [5.7, 8.74, 3.86], [5.9, 0.48, 10.67], [2.13, 8.26, 7.86], [0.7, 4.9, 0.73], [4.53, 7.75, 0.61], [2.08, 0.59, 2.43], [6.71, 5.13, 3.64], [10.67, 6.84, 2.34], [9.33, 1.35, 2.08], [3.2, 9.93, 9.83], [8.19, 6.8, 5.0], [5.35, 10.48, 8.31], [7.59, 0.0, 3.89], [8.49, 7.27, 7.99], [10.0, 3.69, 6.23], [6.97, 8.59, 9.55], [9.56, 4.46, 9.15], [1.93, 4.32, 6.48], [1.1, 5.55, 8.7], [1.65, 9.05, 1.16], [0.42, 6.58, 6.19], [7.86, 2.45, 10.37], [4.06, 0.69, 6.26], [0.86, 4.57, 3.38], [6.47, 5.62, 8.78], [7.32, 3.16, 8.09], [0.62, 10.34, 9.57], [0.3, 1.66, 3.89], [4.27, 8.99, 5.86], [4.67, 8.14, 8.49], [8.72, 5.89, 0.25]], "Si": [[4.36, 2.69, 4.27], [7.05, 5.65, 5.11], [0.4, 0.99, 2.37], [7.98, 1.4, 3.05], [3.73, 6.41, 1.07], [2.69, 9.82, 2.18], [5.72, 4.79, 2.4], [1.01, 5.64, 2.19]], "Ti": [[10.33, 5.78, 10.24], [4.07, 7.95, 4.36], [2.83, 4.96, 9.58], [10.51, 10.61, 4.83]], "Zr": [[9.36, 1.2, 10.56], [5.72, 4.33, 7.39], [6.52, 1.33, 8.8]]}}, "density": {"method": "The volume that VASP's r²SCAN+rVV10 gave after the learned potential's quench.", "known_error": "It was 4% from the measured density (root mean square) in 45 oxide glasses and dense films.", "g_per_cm3": 6.69}, "thermal_conductivity": {"method": "Calculated by the harmonic theory of Allen and Feldman, in r²SCAN+rVV10 without spin, by our plane-wave PAW DFT code. That relaxed the cell's atoms again at its volume, to 0.003 eV/Å, and found its force constants by perturbation theory, at 500 eV and Γ. They were interpolated to 4×4×4 wavevectors, with the long-ranged forces of the Born charges. A mode's diffusivity sums its couplings to the others by the heat flux, and we gave that sum's delta function a Gaussian's standard deviation of 1.3 meV, which is four spacings of the lower half of the modes. The modes have Bose–Einstein statistics, and the structure is frozen at every temperature. Anharmonicity, the long free paths of sound waves, any electrons' heat and a film's interfaces are left out.", "known_error": "It usually reads low, and it failed its check on films. For about 55 bulk oxide glasses at room temperature, it gave a median 0.8 of the measured value, and 0.65 to 1.1 for eight in ten. About a quarter of those were measured as diffusivities, which we multiplied by our own heat capacities. For 19 oxide and nitride films the median was 0.8 too, but that range was 0.5 to 1.6, and it predicted the changes between one laboratory's films no better than assuming none. In–Zn and In–Ga–Zn oxides read 0.45 to 0.75, and no oxide of Hf or Zr could be checked. Other temperatures are nearly unchecked, and the cold values can be much lower still, as Si₃N₄'s was at 100 K.", "at_300_k_w_per_m_k": 0.734, "along_x_y_and_z_at_300_k_w_per_m_k": [0.777, 0.685, 0.738], "by_temperature_w_per_m_k": {"100 K": 0.361, "150 K": 0.497, "200 K": 0.6, "250 K": 0.677, "300 K": 0.734, "400 K": 0.807, "500 K": 0.849, "600 K": 0.876}}, "dielectric_response": {"method": "Perturbation theory in r²SCAN+rVV10 by our DFT code, on a shifted 2×2×2 mesh, with the ions' part from the harmonic modes at Γ. One soft mode can dominate that part in a cell.", "known_error": "These weren't themselves checked against measurements. In 356 oxide cells both constants were a median 2% above those of a method in VASP, whose static constant erred by about 25% against measured oxides. That one was 1.6 to 1.8 times too high for five of nine films with much La or Zr, and only 0.4 to 0.6 of the four highest measured constants, those of Nb₂O₅, SrTa₂O₆, LaLuO₃ and a bismuth borate.", "electronic_dielectric_constant": 3.89, "static_dielectric_constant": 14.5, "mean_born_charges_e": {"Hf": 4.86, "O": -2.27, "Si": 3.8, "Ti": 4.28, "Zr": 4.92}}, "run_times": ["r²SCAN+rVV10 relaxation, perturbation theory with a field and Allen–Feldman sums in our DFT code (99 atoms): 635 s on 16 vCPUs (AMD EPYC)."]}